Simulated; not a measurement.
{"formula": "WFe4Pt5", "space_group": "P4/mmm", "property": "vacancy", "of": {"defect": "Pt vacancy", "site": ["Pt", "2h", 0.5, 0.5, 0.304], "charge": 0}, "method": {"name": "r²SCAN supercell, relaxed in a fixed cell", "program": "dft", "known_error": "In 25 pure metals the vacancy's energy was 0.3 eV from the measured one on average and up to 1.1 eV off; no alloy or metallic compound was checked, and of magnetic compounds only two oxides, whose O vacancies were 0.3 and 0.9 eV too high."}, "notes": ["It is in an antiferromagnetic supercell of 180 atoms that repeats every 8.2 Å.", "In the compound the chemical potential of Pt is at most its element's, and wherever it is lower, the vacancy costs less by as much.", "An element's sites are numbered in the order in which the structure lists them.", "The values leave out spin–orbit coupling.", "The remaining notes are on the crystal's structure and ground state.", "r²SCAN puts the magnetic metals Cr, Fe and Co too low in energy beside many of their compounds, so one that has been made can seem unstable, most of all where that element is among its competing phases.", "r²SCAN can give a metal moments that are too large, or that the real one lacks, and can choose the wrong order."], "caution": "The crystal's structure or ground state is in some doubt; see the notes after the results.", "structure": {"cell": {"a": 2.735, "c": 18.991}, "sites": [["W", "1a", 0, 0, 0], ["Fe", "2g", 0, 0, 0.2063], ["Fe", "2g", 0, 0, 0.402], ["Pt", "1d", 0.5, 0.5, 0.5], ["Pt", "2h", 0.5, 0.5, 0.1045], ["Pt", "2h", 0.5, 0.5, 0.304]], "relaxed_in": "r²SCAN", "starting_structure": "a calculated one from the Alexandria database"}, "values": {"formation_energy_with_its_atom_put_in_its_element_eV": 2.24, "the_same_with_no_atom_moved_eV": 2.48, "element_as": "fcc Pt (space group Fm-3m)", "change_of_net_moment_muB": 0.2}, "ground_state": {"method": "r²SCAN", "program": "dft", "energy_above_hull_meV_per_atom": 11, "magnetic_order": "antiferromagnetic", "kind_of_order_is_decided_in_this_method": false}, "notes_on_the_results": {"notes": ["Of the sites that DFT relaxed, the cheapest is Pt3.", "Relaxing moves the nearest atoms: 8 Fe by 0.03 Å inwards; 4 Pt by 0.04 Å inwards.", "A learned potential (PET-OMat) gave DFT its first guesses, and found no other low minimum by pushing the atoms around this vacancy. Also relaxed: Pt1, 0.03 eV higher (its largest move is Pt's 0.11 Å); Pt2, 0.41 eV higher (its largest move is Pt's 0.17 Å). Part of that comparison is only on the relaxation's coarser k-points.", "The remaining notes are on the crystal's structure and ground state.", "The magnetic order is undecided, since the lowest states are too close to rank with confidence."]}, "run_times": {"this_property": ["Choice of a supercell: 2 s on 16 vCPUs (AMD EPYC).", "The learned potential PET-OMat, relaxations of a supercell with a vacancy (179 atoms, 3 defect positions): 84 s on 16 vCPUs (Intel Xeon).", "r²SCAN relaxation in a fixed cell, 4 runs (16 k-points, spin-polarised): from 12 min (179 atoms, 6 steps) to 20 min (180 atoms, 7 steps) on 16 vCPUs (Intel Xeon), summing to 57 min.", "r²SCAN single point, 6 runs (spin-polarised): from 26 s (20 atoms, 144 k-points) to 20 min (179 atoms, 64 k-points) on 16 vCPUs (Intel Xeon), summing to 48 min.", "r²SCAN single point (179 atoms, 64 k-points, spin-polarised): 16 min on 32 vCPUs (Intel Xeon).", "Together these used 37 vCPU-hours.", "Its runs, timed or not, include those on the perfect crystal, but not any shared ones behind its element's energy."]}}